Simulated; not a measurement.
{"formula": "Nd2Co2SiC", "space_group": "Immm", "property": "magnetic ground state among collinear orders", "method": {"name": "r²SCAN", "program": "our DFT code", "known_error": "On metals of V to Ni other than oxides and halides in our tests, it told rightly whether a magnet has a net moment or is an antiferromagnet in 82 of 96, made strong magnets' net moments 14% too large on average, and gave moments to 13 of 22 that have no magnetic order. Its competing phases and elements may have used one too. Put on one zero, their energies agreed within 0.13 meV per atom in nine of ten, but about one magnetic run in fifty ended in another state."}, "notes": ["The moments are spins alone, and a site's is that within a sphere whose radius is about 0.4 of its atom's shortest bond.", "Nd is calculated as trivalent, with its 4f electrons held in the core, so their moment and levels are left out. Its PAW file is pslibrary's, regenerated with an added f projector that was set by agreement with VASP.", "r²SCAN can give a metal moments that are too large, or that the real one lacks, and can choose the wrong order."], "caution": "Some of these results are doubtful; see the notes after them.", "values": {"magnetic_order_without_4f_moments": "antiferromagnetic", "kind_of_order_is_decided_in_this_method": true, "net_moment_without_4f_moments_μB_per_formula_unit": 0.0, "site_moments_without_4f_moments_μB": {"Co": [0.77, -0.77], "C": [0.05, -0.05]}, "list_of_orders": [{"order": "the ground state's order (spins opposed in all of the Co–Co pairs at 2.47 Å, none at 3.51 Å, all at 3.93 Å and half at 4.92 Å)", "energy_meV_per_magnetic_atom": -15.7}, {"order": "spins opposed in none of the Co–Co pairs at 2.47 Å, all at 3.51 Å, all at 3.93 Å and half at 4.92 Å (0.6 μB on Co)", "energy_meV_per_magnetic_atom": -11.1}, {"order": "spins opposed in none of the Co–Co pairs at 2.47 Å, none at 3.51 Å, all at 3.93 Å and half at 4.92 Å (0.3 μB on Co)", "energy_meV_per_magnetic_atom": -4.7}, {"order": "spins opposed in none of the Co–Co pairs at 2.47 Å, none at 3.51 Å, half at 3.93 Å and 3/4 at 4.92 Å (0.4 μB on Co)", "energy_meV_per_magnetic_atom": -4.2}, {"order": "no moments", "energy_meV_per_magnetic_atom": 0}]}, "structure": {"cell": {"a": 3.895, "b": 6.057, "c": 9.023}, "sites": [["Nd", "4i", 0, 0, 0.3091], ["Co", "4g", 0, 0.2069, 0], ["Si", "2b", 0, 0.5, 0.5], ["C", "2d", 0.5, 0, 0.5]], "relaxed_in": "r²SCAN", "starting_structure": "a measured one from the Crystallography Open Database"}, "ground_state": {"method": "r²SCAN", "program": "our DFT code", "energy_above_hull_meV_per_atom": 0}, "notes_on_the_results": {"notes": ["By their coarse meshes of k-points, the list's energies can be several meV off.", "Spins are opposed in all of the Co–Co pairs at 2.51 Å and in none at 3.55 Å. The spins form (110) layers 1.4 to 1.9 Å apart, two up and two down.", "This is the lowest state found from 13 collinear starts. The list's distances and energies, per Co, are from rougher runs with fewer k-points, on the structure relaxed from parallel spins. With the two compared states relaxed and with the full k-points, this state lies 22 meV per Co below the state without moments. The list leaves out further states, from −3.6 up."]}}